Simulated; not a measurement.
{"formula": "BaAl4S7", "space_group": "Pmn2_1", "property": "surface energy and band edges", "of": {"face": "(1 0 0)", "termination": "half a plane of BaS, with AlS2 at 1.77 Å beneath it as cut"}, "method": {"name": "r²SCAN on a slab, with HSE06 for the band edges that are marked so", "program": "dft", "known_error": "In our tests on ten faces, ionisation energies were on average 0.4 eV off in HSE06 and 0.8 in r²SCAN, and up to 1.1 and 1.7 too low (MgO), and seven faces' affinities 0.3 and 0.4 eV off on average, and up to 0.9 and 1.2; the surface energy is untested."}, "notes": ["The band edges are the crystal's own, and leave out the face's states in the gap.", "The cut leaves half of one plane on each side, and a face that ends in a whole plane can have very different values.", "The cut breaks 13.5 Ba–S (3.40 to 3.80 Å) and 2.7 Al–S (2.23 Å) bonds per nm², for the two new faces together.", "The slab is bare and stoichiometric. A learned potential (PET-OMat) chose its cut and starting positions, from which r²SCAN relaxed it, with its middle held. A reconstruction may have been missed.", "The remaining notes are on the crystal's structure and ground state.", "The gap in r²SCAN is typically 20 to 30% too narrow, by our tests."], "values": {"surface_energy_J_per_m2": 0.65, "ionisation_energy_eV": 5.74, "electron_affinity_eV": 2.16, "ionisation_energy_hse06_eV": 6.16, "electron_affinity_hse06_eV": 2.01, "gap_at_face_eV": 2.79, "filled_surface_states_above_valence_top_eV": 0.53, "empty_surface_states_below_conduction_bottom_eV": 0.26, "tensile_surface_stress_averaged_over_directions_N_per_m": -0.3, "outer_atoms_move_out_from_slab_middle_A": {"S": 0.08, "Ba": -0.41}}, "structure": {"cell": {"a": 14.908, "b": 6.253, "c": 5.924}, "sites": [["Ba", "2a", 0, 0.1566, 0], ["Al", "4b", 0.1194, 0.6711, 0.4009], ["Al", "4b", 0.2479, 0.1848, 0.4179], ["S", "2a", 0, 0.856, 0.5152], ["S", "4b", 0.1168, 0.3283, 0.5058], ["S", "4b", 0.1193, 0.6939, 0.0232], ["S", "4b", 0.2511, 0.1672, 0.0286]], "relaxed_in": "r²SCAN", "starting_structure": "a measured one from the Crystallography Open Database", "slab": {"atoms": 96, "thickness_A": 29.8, "surface_cell": {"a": 5.92, "b": 12.51, "gamma": 90.0}}}, "ground_state": {"method": "r²SCAN", "program": "dft", "energy_above_hull_meV_per_atom": 0, "magnetic_order": "none"}, "notes_on_the_results": {"notes": ["Another cut of this face gives 0.59 J/m², as the mean of its two sides."]}, "run_times": {"this_property": ["The learned potential PET-OMat, first guess at the structure, which DFT may not use (24 atoms): 8 s on 4 vCPUs (AMD EPYC).", "The learned potential PET-OMat, screening and relaxations of candidate slabs, 5 runs: from 58 s (at most 128 atoms, 1 face) to 5.2 min (at most 128 atoms, 14 faces) on 16 vCPUs, summing to 15 min.", "r²SCAN single point, 16 runs: from 20 s (48 atoms, 16 k-points) to 2.4 min (72 atoms, 36 k-points, cell with vacuum) on 16 vCPUs (AMD EPYC), summing to 13 min.", "r²SCAN single point, 11 runs: from 16 s (24 atoms, 6 k-points, cell with vacuum) to 45 s (48 atoms, 3 k-points, cell with vacuum) on 4 vCPUs, summing to 6.3 min.", "r²SCAN relaxation in a fixed cell, 12 runs (cell with vacuum): from 20 s (24 atoms, 9 k-points, 5 steps) to 75 s (96 atoms, 6 k-points, 6 steps) on 16 vCPUs, summing to 8.4 min.", "r²SCAN single point with band energies, 6 runs (cell with vacuum): from 81 s (48 atoms, 16 k-points, bands at 29 k-points) to 2.6 min (96 atoms, 8 k-points, bands at 22 k-points) on 16 vCPUs (AMD EPYC), summing to 12 min.", "r²SCAN single point with band energies, 2 runs (24 atoms, bands at 1 k-point): 13 s (12 k-points) and 17 s (18 k-points) on 4 vCPUs (AMD EPYC).", "HSE06 single point with band energies (24 atoms, 12 k-points, bands at 3 k-points): 32 s on 16 vCPUs (AMD EPYC).", "HSE06 single point, 6 runs (cell with vacuum): from 94 s (24 atoms, 6 k-points) to 18 min (48 atoms, 3 k-points) on 16 vCPUs (AMD EPYC), summing to 45 min.", "Together these used 25 vCPU-hours.", "These runs were for 7 cuts of its faces together."]}}